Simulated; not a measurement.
{"formula": "KSrCoBr5", "space_group": "C2/c", "property": "Bader charges", "method": {"name": "r²SCAN+U+rVV10 (U = 2.3 eV on Co), with Bader's analysis of the density", "program": "our DFT code", "known_error": "In our tests on over 100 crystals, our DFT code's and VASP's mean charges of an element differed by 0.01 e in the median, and by about 0.3 e at most, in perchlorates, where our DFT code's match a calculation with all the electrons."}, "notes": ["Sites are numbered by element in the order of the structure's list, and are given only where an element's atoms differ by 0.05 e or more.", "A Bader charge is not an oxidation state: in a salt it's usually smaller, and in an alloy it also counts how the atoms share the space.", "Our own script averages the atoms' charges, and gives any maximum of the density on a bond between two like atoms of a non-metal or metalloid to those atoms.", "The remaining notes are on the crystal's structure and ground state.", "In our tests on five chlorides and bromides, the gap in r²SCAN with a U was up to 1.5 eV too narrow.", "r²SCAN+U+rVV10 can choose the wrong magnetic order, or give one to a crystal that really has none."], "caution": "The crystal's structure or ground state is in some doubt; see the notes after the results.", "structure": {"cell": {"a": 9.408, "b": 12.619, "c": 10.285, "beta": 112.63}, "sites": [["K", "4e", 0, 0.3595, 0.25], ["Sr", "4a", 0, 0, 0], ["Co", "4e", 0, 0.6822, 0.25], ["Br", "4e", 0, 0.1086, 0.25], ["Br", "8f", 0.1364, 0.2103, 0.6414], ["Br", "8f", 0.1656, 0.4293, 0.9419]], "relaxed_in": "r²SCAN+U+rVV10 (U = 2.3 eV on Co)", "starting_structure": "a calculated one from the Alexandria database"}, "values": {"mean_charges_e": {"K": 0.87, "Sr": 1.59, "Co": 1.11, "Br": -0.71}, "charges_of_unlike_sites_e": {"Br1": -0.79, "Br2": -0.69, "Br3": -0.7}, "mean_basin_volumes_Å3": {"K": 23.7, "Sr": 19.5, "Co": 14.2, "Br": 43.9}}, "ground_state": {"method": "r²SCAN+U+rVV10", "program": "our DFT code", "energy_above_hull_meV_per_atom": 66, "magnetic_order": "antiferromagnetic", "kind_of_order_is_decided_in_this_method": false}, "notes_on_the_results": {"notes": ["The remaining notes are on the crystal's structure and ground state.", "The magnetic order is undecided, since the lowest states are too close to rank with confidence.", "The gap depends on the order: in r²SCAN+U+rVV10 and on the same k-points, another state, with a net moment of 3.0 μB per formula unit, has a gap that is 0.07 eV narrower."]}, "run_times": {"this_property": ["Our DFT code, r²SCAN+U+rVV10 single point with Bader charges (32 atoms, 48 k-points, spin-polarised): 2.6 min on 16 vCPUs (Intel Xeon)."]}}